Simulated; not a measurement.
{"formula": "CuScTe2", "space_group": "R3m", "property": "electronic permittivity and Born charges", "method": {"name": "HSE06 perturbation theory, with the ions held, on the structure from r²SCAN+rVV10", "program": "dft", "known_error": "In our tests of HSE06 on 19 crystals without moments, the electronic permittivity was typically 2% from the measured one, and at worst 35% too low."}, "notes": ["The indices and the reflectance, at normal incidence, hold well below the gap and above the vibrations, and the polarisability is by Clausius and Mossotti's relation. A single permittivity is a mean over directions, and the single index and the reflectance follow from the mean electronic permittivity. The principal indices are listed lowest first, and the birefringence is their spread.", "Tensors have x along a and y in the plane of a and b, and a Born tensor is that of the atom at its site's listed position, with a row for each direction of the field. An element's sites are numbered in the structure's order.", "The structure's stability wasn't tested in HSE06.", "The remaining notes are on the crystal's structure and ground state.", "r²SCAN+rVV10 puts Cu's and Ag's filled d levels too high, so such a compound's gap is typically 0.6 to 1.1 eV too narrow, and can close.", "With spin–orbit coupling a gap in r²SCAN+rVV10 is usually too narrow, so it needn't be nearer the real one than the gap without."], "caution": "Some of these results are doubtful; see the notes after them.", "values": {"electronic_permittivity": 10.3, "refractive_index": 3.2, "principal_refractive_indices": [3.088, 3.26, 3.26], "birefringence": 0.172, "reflectance_below_the_gap": 0.275, "electronic_polarisability_Å3_per_formula_unit": 18.8, "electronic_permittivity_tensor": [[10.6, 0, 0], [0, 10.6, 0], [0, 0, 9.53]], "born_charges_e": [{"site": "Cu", "mean": 0.94, "tensor": [[0.91, 0, 0], [0, 0.91, 0], [0, 0, 1.0]]}, {"site": "Sc", "mean": 3.55, "tensor": [[4.1, 0, 0], [0, 4.1, 0], [0, 0, 2.45]]}, {"site": "Te1", "mean": -2.3, "tensor": [[-2.65, 0, 0], [0, -2.65, 0], [0, 0, -1.6]]}, {"site": "Te2", "mean": -2.19, "tensor": [[-2.36, 0, 0], [0, -2.36, 0], [0, 0, -1.86]]}]}, "structure": {"cell": {"a": 4.172, "c": 20.705}, "sites": [["Cu", "3a", 0, 0, 0], ["Sc", "3a", 0, 0, 0.135], ["Te", "3a", 0, 0, 0.3793], ["Te", "3a", 0, 0, 0.8772]], "relaxed_in": "r²SCAN+rVV10", "starting_structure": "a guess, made by putting other elements into another crystal's structure, and relaxing or resizing it with learned potentials"}, "ground_state": {"method": "r²SCAN+rVV10", "program": "dft", "energy_above_hull_meV_per_atom": 8, "magnetic_order": "none"}, "notes_on_the_results": {"notes": ["Those differ slightly, which adds to the error of any difference between the runs, and can by itself fail a check.", "The field's first k-mesh was too coarse, so HSE06's response is from a finer one.", "Where the gap without exact exchange is narrow or closed, as it is here, HSE06's electronic permittivity can be far off.", "Spin–orbit coupling closes the gap in r²SCAN+rVV10, so these values, which leave it out, may be far off.", "The remaining notes are on the crystal's structure and ground state.", "Spin–orbit coupling takes the ground state's density of states at the Fermi level from 0.00 to 0.05 per eV per atom."]}, "run_times": {"this_property": ["HSE06 single point (4 atoms, 108 k-points): 17 s on 16 vCPUs (AMD EPYC).", "HSE06 DFPT permittivity and Born charges with their ground state (4 atoms, 108 k-points): 5.7 min on 16 vCPUs (AMD EPYC).", "r²SCAN DFPT permittivity and Born charges with their ground state (4 atoms, 108 k-points): 59 s on 4 vCPUs (AMD EPYC).", "r²SCAN DFPT permittivity and Born charges with their ground state (4 atoms, 256 k-points, 1,372-point k-mesh for the density and further k-points of its own for the field's response): 1.7 min on 4 vCPUs (AMD EPYC).", "HSE06 DFPT permittivity and Born charges with their ground state (4 atoms, 392 k-points, further k-points of its own for the field's response): 65 s on 32 vCPUs (AMD EPYC).", "Together these used 2.4 vCPU-hours."]}}